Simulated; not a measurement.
{"formula": "CaPd2As", "space_group": "Pnma", "property": "plasma frequency and Fermi velocity", "method": {"name": "r²SCAN", "program": "The DFT code and BoltzTraP2 26.3.1", "known_error": "In our tests on 28 metals, its plasma frequencies missed the measured ones by 13% in the median and were mostly too high, most of all in the magnets Fe and FeSn, at 1.7 and 2.6 times the measured."}, "notes": ["BoltzTraP2 interpolated the bands from 2052 irreducible k-points. The sums over the Fermi surface are at 300 K, without spin–orbit coupling. The plasma frequency is Drude's, unscreened. All electrons are taken to have one mean free path λ, which isn't calculated. Correlations that make electrons heavier are left out."], "structure": {"cell": {"a": 7.512, "b": 7.07, "c": 5.58}, "sites": [["Ca", "4c", 0.0245, 0.25, 0.1353], ["Pd", "8d", 0.1735, 0.0513, 0.591], ["As", "4c", 0.3721, 0.25, 0.8595]], "relaxed_in": "r²SCAN", "starting_structure": "a calculated one from the Alexandria database"}, "values": {"plasma_frequency_eV": 2.53, "rms_fermi_velocity_1e5_m_per_s": 3.36, "resistivity_times_mean_free_path_1e-16_ohm_m2": 28.2, "lowest_plasma_frequency_eV": 1.8, "highest_plasma_frequency_eV": 3.26, "resistivity_times_mean_free_path_along_best_axis_1e-16_ohm_m2": 18.7, "resistivity_times_mean_free_path_along_worst_axis_1e-16_ohm_m2": 48.9}, "ground_state": {"method": "r²SCAN", "program": "dft", "energy_above_hull_meV_per_atom": 0, "magnetic_order": "none"}, "notes_on_the_results": {"notes": ["The plasma frequency is 3.26 eV along b, 2.32 along a and 1.80 along c, with a root mean square of 2.53. On their own k-mesh, these sums have 0.40 states per eV and atom at the Fermi level.", "The resistivity times λ is 18.7 × 10⁻¹⁶ Ω m² along b, 31.0 along a and 48.9 along c, with a harmonic mean of 28.2."]}, "run_times": {"this_property": ["r²SCAN single point with band energies, 11 runs (16 atoms, 160 k-points): from 31 s (bands at 54 k-points) to 1.8 min (bands at 684 k-points) on 16 vCPUs (Intel Xeon), summing to 12 min.", "BoltzTraP2, band interpolation and Boltzmann transport, 5 runs (16 atoms, 8 bands): from 2 s (54 irreducible k-points) to 21 s (2,052 irreducible k-points) on 4 vCPUs (Intel Xeon), summing to 34 s.", "Together these used 3.1 vCPU-hours."]}}